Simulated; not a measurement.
{"formula": "Mg2Ga2Se4S", "space_group": "P-3m1", "property": "spin–orbit splittings at the band edges", "method": {"name": "r²SCAN with spin–orbit coupling", "program": "dft", "known_error": "In our tests on 11 semiconductors with no atom heavier than tellurium, r²SCAN's split-off energies were typically 5% under the measured ones (in Carrier and Wei, arXiv:cond-mat/0403409), while its gaps are usually too narrow, and its spin splittings have had only one test against measurement (Sakano et al., arXiv:1205.3005)."}, "notes": ["The bands, and so the gap, were made self-consistent with spin–orbit coupling, with no atom moved.", "The crystal has an inversion, which with time reversal keeps every level twofold, so no band's spins are split.", "The remaining notes are on the crystal's structure and ground state.", "The gap in r²SCAN+rVV10 is typically 20 to 30% too narrow, by our tests."], "structure": {"cell": {"a": 3.838, "c": 15.874}, "sites": [["Mg", "2d", "1/3", "2/3", 0.0936], ["Ga", "2d", "1/3", "2/3", 0.6725], ["Se", "2d", "1/3", "2/3", 0.3966], ["Se", "2d", "1/3", "2/3", 0.8175], ["S", "1a", 0, 0, 0]], "relaxed_in": "r²SCAN+rVV10", "starting_structure": "a calculated one, made by putting other elements into a structure from the Materials Project or the Crystallography Open Database and relaxing it with the learned potential PET-OMat"}, "values": {"r²SCAN_gap_without_the_coupling_eV": 1.18, "r²SCAN_gap_with_the_coupling_eV": 1.05, "valence_top_at": "Γ", "conduction_bottom_at": "Γ", "valence_spin_splitting_meV": 0, "valence_spin_splitting_coefficient_α_eV_Å": 0, "conduction_spin_splitting_meV": 0, "conduction_spin_splitting_coefficient_α_eV_Å": 0}, "ground_state": {"method": "r²SCAN+rVV10", "program": "dft", "energy_above_hull_meV_per_atom": 21, "magnetic_order": "none"}, "notes_on_the_results": {"notes": ["Without the coupling, neither edge is a threefold level that lies clear of the other bands, so no split-off energy is given."]}, "run_times": {"this_property": ["r²SCAN single point, 2 runs (9 atoms): 10 s (72 k-points) and 13 s (225 k-points) on 4 vCPUs (AMD EPYC).", "r²SCAN single point with band energies, 2 runs (9 atoms, 72 k-points): 9 s (bands at 3 k-points) and 12 s (bands at 38 k-points) on 4 vCPUs (AMD EPYC).", "r²SCAN+SOC single point with band energies (9 atoms, 72 k-points, with a search for the band edges over many further k-points): 9 s on 16 vCPUs (AMD EPYC).", "Together these used 5.3 vCPU-minutes."]}}